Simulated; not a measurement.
{"series": "The ions of NbX5, in the gas", "what_changes": "the ligand X", "about": "These values are gathered from the members' own records, and the series may have further members that aren't given here. A pair of members is compared in the methods that have both. The methods disagree on it if two put it in opposite orders, each by more than any stated margin, and it's otherwise too close to tell if one is within that margin. Signs are counted likewise. A percentage is null where the mean size is within the margin. Agreement between methods doesn't show that they're right.", "quantities": [{"quantity": "the vertical ionisation energy, in eV", "methods_and_checks": ["Single points in PySCF, in a triple-zeta basis with diffuse functions (quadruple zeta for CCSD(T)), on ωB97X-D3(BJ) structures, with a shared spin–orbit shift and, unless the value is vertical, zero-point energy. A member may never have been made. The check that follows covers only the members that are marked as within it. On 24 measured vertical ionisation energies of transition metals' compounds (d⁰ and d¹⁰ halides and oxides, metallocenes and two carbonyls), ωB97M-V is off by a mean of 0.22 eV (2.3%), which passes the limit of 5% that was set beforehand, as do its trends."], "members": [{"member": "NbH5 (X = H)", "ωB97M-V": 11.17, "PBE0-D3(BJ)": 10.99, "r²SCAN-D4": 10.9, "B2GP-PLYP-D3(BJ)": 11.17, "CCSD(T)": 11.13}, {"member": "NbMe5 (X = Me)", "ωB97M-V": 9.01, "PBE0-D3(BJ)": 8.73, "r²SCAN-D4": 8.56, "B2GP-PLYP-D3(BJ)": 8.93, "CCSD(T)": 9.03}, {"member": "NbF5 (X = F)", "ωB97M-V": 15.08, "PBE0-D3(BJ)": 14.58, "r²SCAN-D4": 13.97, "B2GP-PLYP-D3(BJ)": 15.28, "CCSD(T)": 15.27}, {"member": "NbCl5 (X = Cl)", "ωB97M-V": 11.31, "PBE0-D3(BJ)": 10.88, "r²SCAN-D4": 10.58, "B2GP-PLYP-D3(BJ)": 11.2, "CCSD(T)": 11.23}, {"member": "NbBr5 (X = Br)", "ωB97M-V": 10.1, "PBE0-D3(BJ)": 9.71, "r²SCAN-D4": 9.48, "B2GP-PLYP-D3(BJ)": 9.94, "CCSD(T)": 9.97}, {"member": "NbI5 (X = I)", "note": "The spin–orbit shift, which is only rough for a transition metal's ions, is 0.30 eV for this value.", "ωB97M-V": 8.7, "PBE0-D3(BJ)": 8.36, "r²SCAN-D4": 8.19, "B2GP-PLYP-D3(BJ)": 8.46, "CCSD(T)": 8.51}, {"member": "Nb(NH2)5 (X = NH2, amido)", "note": "In the reference determinant of CCSD(T), Nb(NH2)5⁺ at the neutral's structure is a mixture of spins (⟨S²⟩ is 0.93, against 0.75 for a pure doublet), which makes CCSD(T) and B2GP-PLYP-D3(BJ) less sure.", "ωB97M-V": 8.55, "PBE0-D3(BJ)": 8.13, "r²SCAN-D4": 7.87, "B2GP-PLYP-D3(BJ)": 8.56, "CCSD(T)": 8.46}, {"member": "Nb(NMe2)5 (X = NMe2, dimethylamido)", "ωB97M-V": 7.05, "PBE0-D3(BJ)": 6.67, "r²SCAN-D4": 6.4, "B2GP-PLYP-D3(BJ)": 6.91}, {"member": "Nb(OEt)5 (X = OEt, ethoxo)", "ωB97M-V": 9.47, "PBE0-D3(BJ)": 8.96, "r²SCAN-D4": 8.48, "B2GP-PLYP-D3(BJ)": 9.49}, {"member": "Nb(SH)5 (X = SH, sulfanyl)", "ωB97M-V": 9.09, "PBE0-D3(BJ)": 8.85, "r²SCAN-D4": 8.73, "B2GP-PLYP-D3(BJ)": 8.96, "CCSD(T)": 9.05}], "agreement": {"margin": 0.05, "all methods": {"on_each_member's_sign": {"agree": 10, "disagree": 0}, "on_each_pair's_order": {"agree": 40, "disagree": 4, "too_close_to_tell": 1}}, "PBE0-D3(BJ) against ωB97M-V": {"on_each_member's_sign": {"agree": 10, "disagree": 0}, "on_each_pair's_order": {"agree": 44, "disagree": 1}, "mean_difference": -0.367, "mean_absolute_difference_as_percent_of_the_mean_size": 3.7, "mean_absolute_difference_in_changes_between_members_as_percent_of_their_mean_size": 5.4}, "r²SCAN-D4 against ωB97M-V": {"on_each_member's_sign": {"agree": 10, "disagree": 0}, "on_each_pair's_order": {"agree": 42, "disagree": 3}, "mean_difference": -0.637, "mean_absolute_difference_as_percent_of_the_mean_size": 6.4, "mean_absolute_difference_in_changes_between_members_as_percent_of_their_mean_size": 12.9}, "B2GP-PLYP-D3(BJ) against ωB97M-V": {"on_each_member's_sign": {"agree": 10, "disagree": 0}, "on_each_pair's_order": {"agree": 42, "disagree": 1, "too_close_to_tell": 2}, "mean_difference": -0.063, "mean_absolute_difference_as_percent_of_the_mean_size": 1.1, "mean_absolute_difference_in_changes_between_members_as_percent_of_their_mean_size": 5.9}, "CCSD(T) against ωB97M-V": {"on_each_member's_sign": {"agree": 8, "disagree": 0}, "on_each_pair's_order": {"agree": 26, "disagree": 0, "too_close_to_tell": 2}, "mean_difference": -0.045, "mean_absolute_difference_as_percent_of_the_mean_size": 0.9, "mean_absolute_difference_in_changes_between_members_as_percent_of_their_mean_size": 5.4}}}, {"quantity": "the adiabatic ionisation energy, in eV", "methods_and_checks": ["Single points in PySCF, in a triple-zeta basis with diffuse functions (quadruple zeta for CCSD(T)), on ωB97X-D3(BJ) structures, with a shared spin–orbit shift and, unless the value is vertical, zero-point energy. A member may never have been made. Each ion has the lowest form that any start reached. Other isomers weren't searched for, and may lie lower. The check that follows covers only the members that are marked as within it. On 23 measured adiabatic ionisation energies of transition metals' compounds (small oxides, carbonyls, Cp compounds and three monofluorides), ωB97M-V is off by a mean of 0.22 eV (2.9%), which passes the limit of 5% that was set beforehand, as do its trends."], "members": [{"member": "NbH5 (X = H)", "note": "NbH5⁺ has 2 new H–H contacts at a bonding distance (0.87, 0.88 Å). So this value isn't comparable with an intact ion's.", "ωB97M-V": 7.71, "PBE0-D3(BJ)": 7.7, "r²SCAN-D4": 7.87, "B2GP-PLYP-D3(BJ)": 7.75, "CCSD(T)": 7.83}, {"member": "NbMe5 (X = Me)", "ωB97M-V": 7.84, "PBE0-D3(BJ)": 7.71, "r²SCAN-D4": 7.6, "B2GP-PLYP-D3(BJ)": 7.81, "CCSD(T)": 7.96}, {"member": "NbF5 (X = F)", "ωB97M-V": 13.22, "PBE0-D3(BJ)": 13.14, "r²SCAN-D4": 13.21, "B2GP-PLYP-D3(BJ)": 13.23, "CCSD(T)": 13.28}, {"member": "NbCl5 (X = Cl)", "ωB97M-V": 10.2, "PBE0-D3(BJ)": 10.04, "r²SCAN-D4": 10.01, "B2GP-PLYP-D3(BJ)": 10.15, "CCSD(T)": 10.22}, {"member": "NbBr5 (X = Br)", "note": "NbBr5⁺ has 1 new Br–Br contact at a bonding distance (2.74 Å). So this value isn't comparable with an intact ion's.", "ωB97M-V": 9.21, "PBE0-D3(BJ)": 9.07, "r²SCAN-D4": 9.07, "B2GP-PLYP-D3(BJ)": 9.13, "CCSD(T)": 9.22}, {"member": "NbI5 (X = I)", "note": "NbI5⁺ has 1 new I–I contact at a bonding distance (3.00 Å). So this value isn't comparable with an intact ion's.", "ωB97M-V": 8.16, "PBE0-D3(BJ)": 8.02, "r²SCAN-D4": 8.01, "B2GP-PLYP-D3(BJ)": 7.99, "CCSD(T)": 8.08}, {"member": "Nb(NH2)5 (X = NH2, amido)", "ωB97M-V": 7.53, "PBE0-D3(BJ)": 7.39, "r²SCAN-D4": 7.33, "B2GP-PLYP-D3(BJ)": 7.5, "CCSD(T)": 7.58}, {"member": "Nb(NMe2)5 (X = NMe2, dimethylamido)", "ωB97M-V": 6.16, "PBE0-D3(BJ)": 5.96, "r²SCAN-D4": 5.91, "B2GP-PLYP-D3(BJ)": 6.07}, {"member": "Nb(OEt)5 (X = OEt, ethoxo)", "ωB97M-V": 7.97, "PBE0-D3(BJ)": 7.81, "r²SCAN-D4": 7.78, "B2GP-PLYP-D3(BJ)": 8.0}, {"member": "Nb(SH)5 (X = SH, sulfanyl)", "note": "Nb(SH)5⁺ has 1 new S–S contact at a bonding distance (2.07 Å). So this value isn't comparable with an intact ion's.", "ωB97M-V": 8.16, "PBE0-D3(BJ)": 8.21, "r²SCAN-D4": 8.39, "B2GP-PLYP-D3(BJ)": 8.49, "CCSD(T)": 8.48}], "agreement": {"margin": 0.05, "all methods": {"on_each_member's_sign": {"agree": 10, "disagree": 0}, "on_each_pair's_order": {"agree": 41, "disagree": 2, "too_close_to_tell": 2}}, "PBE0-D3(BJ) against ωB97M-V": {"on_each_member's_sign": {"agree": 10, "disagree": 0}, "on_each_pair's_order": {"agree": 43, "disagree": 0, "too_close_to_tell": 2}, "mean_difference": -0.111, "mean_absolute_difference_as_percent_of_the_mean_size": 1.4, "mean_absolute_difference_in_changes_between_members_as_percent_of_their_mean_size": 4.1}, "r²SCAN-D4 against ωB97M-V": {"on_each_member's_sign": {"agree": 10, "disagree": 0}, "on_each_pair's_order": {"agree": 42, "disagree": 2, "too_close_to_tell": 1}, "mean_difference": -0.098, "mean_absolute_difference_as_percent_of_the_mean_size": 2.0, "mean_absolute_difference_in_changes_between_members_as_percent_of_their_mean_size": 9.1}, "B2GP-PLYP-D3(BJ) against ωB97M-V": {"on_each_member's_sign": {"agree": 10, "disagree": 0}, "on_each_pair's_order": {"agree": 43, "disagree": 0, "too_close_to_tell": 2}, "mean_difference": -0.004, "mean_absolute_difference_as_percent_of_the_mean_size": 1.0, "mean_absolute_difference_in_changes_between_members_as_percent_of_their_mean_size": 6.8}, "CCSD(T) against ωB97M-V": {"on_each_member's_sign": {"agree": 8, "disagree": 0}, "on_each_pair's_order": {"agree": 27, "disagree": 0, "too_close_to_tell": 1}, "mean_difference": 0.0775, "mean_absolute_difference_as_percent_of_the_mean_size": 1.1, "mean_absolute_difference_in_changes_between_members_as_percent_of_their_mean_size": 6.5}}}, {"quantity": "the adiabatic electron affinity, in eV", "methods_and_checks": ["Single points in PySCF, in a triple-zeta basis with diffuse functions (quadruple zeta for CCSD(T)), on ωB97X-D3(BJ) structures, with a shared spin–orbit shift and, unless the value is vertical, zero-point energy. A member may never have been made. Each ion has the lowest form that any start reached. Other isomers weren't searched for, and may lie lower. The check that follows covers only the members that are marked as within it. On 36 measured adiabatic electron affinities of transition metals' compounds (mostly oxides and carbonyls, with only two halides), ωB97M-V is off by a mean of 0.20 eV (9.8%), which passes the limit of 12% that was set beforehand, as do its trends."], "members": [{"member": "NbH5 (X = H)", "ωB97M-V": 1.75, "PBE0-D3(BJ)": 1.71, "r²SCAN-D4": 1.7, "B2GP-PLYP-D3(BJ)": 1.63, "CCSD(T)": 1.72}, {"member": "NbMe5 (X = Me)", "ωB97M-V": 0.96, "PBE0-D3(BJ)": 0.82, "r²SCAN-D4": 0.75, "B2GP-PLYP-D3(BJ)": 0.81, "CCSD(T)": 0.96}, {"member": "NbF5 (X = F)", "ωB97M-V": 1.96, "PBE0-D3(BJ)": 1.8, "r²SCAN-D4": 1.54, "B2GP-PLYP-D3(BJ)": 1.85, "CCSD(T)": 1.9}, {"member": "NbCl5 (X = Cl)", "ωB97M-V": 3.42, "PBE0-D3(BJ)": 3.15, "r²SCAN-D4": 2.95, "B2GP-PLYP-D3(BJ)": 3.07, "CCSD(T)": 3.22}, {"member": "NbBr5 (X = Br)", "ωB97M-V": 3.62, "PBE0-D3(BJ)": 3.3, "r²SCAN-D4": 3.11, "B2GP-PLYP-D3(BJ)": 3.13, "CCSD(T)": 3.38}, {"member": "NbI5 (X = I)", "note": "ωB97M-V is 0.35 eV from CCSD(T) for this value, so the main value is unsure. In r²SCAN-D4 and CCSD(T) the adiabatic affinity is above the vertical detachment energy, by up to 0.14 eV in electronic energy, which a method's own lowest structures and states couldn't give. These are single points on ωB97X-D3(BJ)'s, so at least one of the two values is poor there.", "ωB97M-V": 3.86, "PBE0-D3(BJ)": 3.48, "r²SCAN-D4": 3.32, "B2GP-PLYP-D3(BJ)": 3.17, "CCSD(T)": 3.51}, {"member": "Nb(NH2)5 (X = NH2, amido)", "ωB97M-V": 0.74, "PBE0-D3(BJ)": 0.56, "r²SCAN-D4": 0.44, "B2GP-PLYP-D3(BJ)": 0.56, "CCSD(T)": 0.67}, {"member": "Nb(NMe2)5 (X = NMe2, dimethylamido)", "ωB97M-V": 0.55, "PBE0-D3(BJ)": 0.35, "r²SCAN-D4": 0.25, "B2GP-PLYP-D3(BJ)": 0.15}, {"member": "Nb(OEt)5 (X = OEt, ethoxo)", "ωB97M-V": 0.73, "PBE0-D3(BJ)": 0.54, "r²SCAN-D4": 0.4, "B2GP-PLYP-D3(BJ)": 0.43}, {"member": "Nb(SH)5 (X = SH, sulfanyl)", "ωB97M-V": 3.17, "PBE0-D3(BJ)": 2.94, "r²SCAN-D4": 2.82, "B2GP-PLYP-D3(BJ)": 2.78, "CCSD(T)": 2.99}], "agreement": {"margin": 0.05, "all methods": {"on_each_member's_sign": {"agree": 10, "disagree": 0}, "on_each_pair's_order": {"agree": 42, "disagree": 1, "too_close_to_tell": 2}}, "PBE0-D3(BJ) against ωB97M-V": {"on_each_member's_sign": {"agree": 10, "disagree": 0}, "on_each_pair's_order": {"agree": 44, "disagree": 0, "too_close_to_tell": 1}, "mean_difference": -0.211, "mean_absolute_difference_as_percent_of_the_mean_size": 10.2, "mean_absolute_difference_in_changes_between_members_as_percent_of_their_mean_size": 7.2}, "r²SCAN-D4 against ωB97M-V": {"on_each_member's_sign": {"agree": 10, "disagree": 0}, "on_each_pair's_order": {"agree": 43, "disagree": 1, "too_close_to_tell": 1}, "mean_difference": -0.348, "mean_absolute_difference_as_percent_of_the_mean_size": 16.8, "mean_absolute_difference_in_changes_between_members_as_percent_of_their_mean_size": 11.0}, "B2GP-PLYP-D3(BJ) against ωB97M-V": {"on_each_member's_sign": {"agree": 10, "disagree": 0}, "on_each_pair's_order": {"agree": 43, "disagree": 0, "too_close_to_tell": 2}, "mean_difference": -0.318, "mean_absolute_difference_as_percent_of_the_mean_size": 15.3, "mean_absolute_difference_in_changes_between_members_as_percent_of_their_mean_size": 13.9}, "CCSD(T) against ωB97M-V": {"on_each_member's_sign": {"agree": 8, "disagree": 0}, "on_each_pair's_order": {"agree": 28, "disagree": 0}, "mean_difference": -0.141, "mean_absolute_difference_as_percent_of_the_mean_size": 5.8, "mean_absolute_difference_in_changes_between_members_as_percent_of_their_mean_size": 9.7}}}, {"quantity": "the peak of the total cross section for ionisation by electrons, in Å²", "methods_and_checks": ["The binary-encounter-Bethe (BEB) model, on PySCF's Hartree–Fock orbitals with its threshold moved to DFT's ionisation energy, or on G₀W₀'s levels from ωB97X-D3(BJ). Both have core potentials beyond Ne. On 1 measured peak cross section of a transition metal's compound, BEB on Hartree–Fock's levels is off by 0.30 Å² (2.0%), but that is too few to judge."], "members": [{"member": "NbH5 (X = H)", "BEB on Hartree–Fock's levels": 7.46, "BEB on G₀W₀'s levels": 7.97}, {"member": "NbMe5 (X = Me)", "BEB on Hartree–Fock's levels": 20.6, "BEB on G₀W₀'s levels": 23.3}, {"member": "NbF5 (X = F)", "BEB on Hartree–Fock's levels": 7.94, "BEB on G₀W₀'s levels": 9.51}, {"member": "NbCl5 (X = Cl)", "BEB on Hartree–Fock's levels": 18.3, "BEB on G₀W₀'s levels": 21.2}, {"member": "NbBr5 (X = Br)", "BEB on Hartree–Fock's levels": 22.8, "BEB on G₀W₀'s levels": 26.3}, {"member": "NbI5 (X = I)", "BEB on Hartree–Fock's levels": 29.8, "BEB on G₀W₀'s levels": 33.9}, {"member": "Nb(NH2)5 (X = NH2, amido)", "BEB on Hartree–Fock's levels": 17.8, "BEB on G₀W₀'s levels": 21.1}, {"member": "Nb(NMe2)5 (X = NMe2, dimethylamido)", "BEB on Hartree–Fock's levels": 44.2, "BEB on G₀W₀'s levels": 51.7}, {"member": "Nb(OEt)5 (X = OEt, ethoxo)", "BEB on Hartree–Fock's levels": 38.1, "BEB on G₀W₀'s levels": 44.2}, {"member": "Nb(SH)5 (X = SH, sulfanyl)", "BEB on Hartree–Fock's levels": 23.4, "BEB on G₀W₀'s levels": 27.0}], "agreement": {"BEB on G₀W₀'s levels against BEB on Hartree–Fock's levels": {"on_each_member's_sign": {"agree": 10, "disagree": 0}, "on_each_pair's_order": {"agree": 45, "disagree": 0}, "mean_difference": 3.58, "mean_absolute_difference_as_percent_of_the_mean_size": 15.5, "mean_absolute_difference_in_changes_between_members_as_percent_of_their_mean_size": 16.8}}}, {"quantity": "the mean static electronic polarisability, in Å³", "methods_and_checks": ["ωB97M-V without its VV10 term, in PySCF, with all electrons in x2c-TZVPPall and diffuse functions. The polarisability is the electronic part alone, from the dipole in small static fields. The check that follows covers only the members that are marked as within it. On 16 measured polarisabilities (of hydrides, halides, three metallocenes and OsO4), ωB97M-V is off by a mean of 0.31 Å³ (3.6%), which passes the limit of 6% that was set beforehand, as do its trends."], "members": [{"member": "NbH5 (X = H)", "ωB97M-V": 7.66}, {"member": "NbMe5 (X = Me)", "ωB97M-V": 17.8}, {"member": "NbF5 (X = F)", "ωB97M-V": 6.06}, {"member": "NbCl5 (X = Cl)", "ωB97M-V": 17.8}, {"member": "NbBr5 (X = Br)", "ωB97M-V": 24.0}, {"member": "NbI5 (X = I)", "ωB97M-V": 35.2}, {"member": "Nb(NH2)5 (X = NH2, amido)", "ωB97M-V": 14.7}, {"member": "Nb(NMe2)5 (X = NMe2, dimethylamido)", "ωB97M-V": 34.3}, {"member": "Nb(OEt)5 (X = OEt, ethoxo)", "ωB97M-V": 29.2}, {"member": "Nb(SH)5 (X = SH, sulfanyl)", "ωB97M-V": 24.3}]}]}